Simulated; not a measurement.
{"formula": "CsGeI3", "space_group": "R3m", "property": "Bader charges", "method": {"name": "r²SCAN+rVV10, with Bader's analysis of the density", "program": "our DFT code", "known_error": "In our tests on over 100 crystals, our DFT code's and VASP's mean charges of an element differed by 0.01 e in the median, and by about 0.3 e at most, in perchlorates, where our DFT code's match a calculation with all the electrons."}, "notes": ["A Bader charge is not an oxidation state: in a salt it's usually smaller, and in an alloy it also counts how the atoms share the space.", "Our own script averages the atoms' charges, and gives any maximum of the density on a bond between two like atoms of a non-metal or metalloid to those atoms.", "The values leave out spin–orbit coupling."], "caution": "The crystal's structure or ground state is in some doubt; see the notes after the results.", "values": {"mean_charges_e": {"Cs": 0.85, "Ge": 0.7, "I": -0.52}, "mean_basin_volumes_Å3": {"Cs": 42.7, "Ge": 19.4, "I": 49.3}}, "structure": {"cell": {"a": 8.323, "c": 10.508}, "sites": [["Cs", "3a", 0, 0, 0], ["Ge", "3a", 0, 0, 0.4681], ["I", "9b", 0.1657, 0.8343, 0.3367]], "relaxed_in": "r²SCAN+rVV10", "starting_structure": "a measured one from the Crystallography Open Database"}, "ground_state": {"method": "r²SCAN+rVV10", "program": "our DFT code", "energy_above_hull_meV_per_atom": 0, "magnetic_order": "none"}, "notes_on_the_results": {"notes": ["The remaining notes are on the crystal's structure and ground state.", "At its size, the gap in r²SCAN+rVV10 is typically 20 to 40% too narrow, by our tests, and can be under half the real one."]}, "run_times": {"this_property": ["Our DFT code, r²SCAN+rVV10 single point with Bader charges (5 atoms, 196 k-points): 15 s on 4 vCPUs (AMD EPYC)."]}}